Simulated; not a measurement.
{"formula": "NaAu(IO3)4", "space_group": "P1", "property": "point defect", "of": {"defect": "Au vacancy"}, "method": {"name": "HSE06 supercell at one k-point, with the atoms held where r²SCAN left them after a search in PBEsol, and corrected for its size", "program": "VASP 6.6.1, with our DFT code for the band gap and the permittivities, and pydefect 0.10.1 for the correction"}, "notes": ["Charges from +3 to −3 were calculated, in a supercell of 72 atoms whose images lie 10.4 Å apart. There, at one mean-value k-point, away from Γ, VASP relaxed 48 defect structures with PBEsol, and then, with r²SCAN, the best at each charge that the defect held. A relaxation stops, often at its first step in the second functional, once it is predicted to gain under 4 meV more in the first or 8 meV in the second, and that gain is counted. One that runs out of steps may have up to 50 meV left. The size correction (after Kumagai and Oba) uses a static permittivity of 7.1 to 10.3 by axis.", "VASP then ran HSE06 on seven of the defect's structures and on the perfect cell, with the atoms held. Those are the states that were stable in r²SCAN or might become so, and the hybrid hasn't tested any other charge. The valence-band top is the perfect cell's highest level, moved by r²SCAN's step from its k-point to the true top, and the gap of 3.6 eV is HSE06's by our DFT code. These values leave out spin–orbit coupling, which hardly changes the ground state's gap.", "At a charge of −1 or above, the vacancy's holes can bond the anions around it in many ways. So further starting structures brought those anions together, or moved one towards the empty site. The most promising new structures, if any, were also relaxed in r²SCAN, and count where it finds them clearly lower. A still lower one isn't ruled out.", "Each charge's spin was chosen at a k-point that splits degenerate levels, and in PBEsol unless another came close there, so a higher one may be the true one. Only the nearest neighbours are listed, so longer bonds may be left out.", "The remaining notes are on the crystal's structure and ground state.", "A real form can lie above another if it is made at high pressure or temperature. DFT can also misrank two forms, as r²SCAN puts rutile above anatase, and hcp Co above bcc.", "In our tests on compounds of Rh, Ir, Pd, Pt or Au with oxygen or a halogen, the gap in r²SCAN was typically 30 to 50% narrower than HSE06's, which may itself be too wide."], "caution": "Some of these results are doubtful; see the notes after them.", "structure": {"cell": {"a": 5.56, "b": 7.022, "c": 8.223, "alpha": 106.17, "beta": 95.71, "gamma": 110.17}, "sites": [["Na", "1a", -0.0083, -0.007, 0.0094], ["Au", "1a", 0.2297, 0.0044, 0.464], ["I", "1a", 0.3263, 0.6311, 0.1607], ["I", "1a", 0.331, 0.7065, 0.6967], ["I", "1a", 0.6397, 0.3518, 0.8476], ["I", "1a", 0.708, 0.3058, 0.3309], ["O", "1a", 0.0369, 0.382, 0.0881], ["O", "1a", 0.089, 0.7833, 0.5749], ["O", "1a", 0.1112, 0.7863, 0.2296], ["O", "1a", 0.1803, 0.7228, 0.8811], ["O", "1a", 0.3134, 0.233, 0.691], ["O", "1a", 0.3508, 0.2209, 0.3452], ["O", "1a", 0.4657, 0.6452, 0.3725], ["O", "1a", 0.4893, 0.3127, 0.0283], ["O", "1a", 0.6051, 0.9645, 0.7715], ["O", "1a", 0.6492, 0.6214, 0.8821], ["O", "1a", 0.7081, 0.046, 0.221], ["O", "1a", 0.8456, 0.3395, 0.5509]], "relaxed_in": "r²SCAN", "starting_structure": "a measured one from the Crystallography Open Database"}, "values": {"host_band_gap_eV": 3.6, "stable_charges": [3, 1, -1, -3], "further_charges_may_be_stable": true, "transition_levels": [{"charges": "+3/+1", "above_valence_band_eV": 0.47, "below_conduction_band_eV": 3.13}, {"charges": "+1/-1", "above_valence_band_eV": 2.35, "below_conduction_band_eV": 1.24}, {"charges": "-1/-3", "above_valence_band_eV": 2.52, "below_conduction_band_eV": 1.07}]}, "ground_state": {"method": "r²SCAN", "program": "our DFT code", "energy_above_hull_meV_per_atom": 7, "magnetic_order": "none"}, "notes_on_the_results": {"notes": ["As the Fermi level rises through the gap, the defect's charge goes from +3 to +1, then −1, then −3. (+3/+1) lies 0.47 eV above the valence-band top and 3.13 eV below the conduction-band bottom. It takes more than one electron at once, but there the charge +2 lies 0.07 eV higher, so near that a negative U isn't shown. (+1/−1) lies 2.35 eV above the valence-band top and 1.24 eV below the conduction-band bottom. It takes more than one electron at once (negative U), and there the charge 0 lies 0.27 eV higher. (−1/−3) lies 2.52 eV above the valence-band top and 1.07 eV below the conduction-band bottom. It takes more than one electron at once (negative U), and there the charge −2 lies 0.29 eV higher.", "Counting from the valence-band top, the study from r²SCAN's energies, in the same gap, has (+3/+1) at 0.70 eV; (+1/−1) at 2.24 eV; (−1/−3) at 2.47 eV.", "At a charge of −3, its 4 nearest O (at first 1.98 Å away) move by up to 0.3 Å outwards. At a charge of −1, one O atom nearby moves 1.0 Å towards the site, and then has 1 O at 1.42 Å, while 3 other O atoms move 0.6 to 0.9 Å. At a charge of +1, with two unpaired electrons and 98% of the atoms' spin on two O, one O atom nearby moves 2.0 Å, and then has 1 O at 1.22 Å, while one other O atom moves 1.6 Å. At a charge of +3, one O atom nearby moves 1.2 Å towards the site, and then has 1 O at 1.30 Å, while 2 other O atoms move 0.6 to 1.2 Å towards the site, and 4 atoms have between them formed 2 O–O bonds of 1.30 Å.", "At a charge of +1, HSE06 leaves a force of 1.0 eV/Å, net of any in the perfect cell, on an atom, so that state might gain up to some tenths of an eV by relaxing.", "The study in r²SCAN has these doubts, which the hybrid hasn't tested. With the Fermi level at the conduction-band bottom, Na on Au's site and a distant vacancy of Na together cost 1.1 eV less, so there this vacancy may turn into such a pair.", "In the study in r²SCAN, the last hole at a charge of +3 is bound hardly more deeply, if at all, than one that traps itself in the perfect crystal, which gains 0.58 eV with its self-interaction avoided. So it may belong or pass to the host, and that charge may not be stable. HSE06 often makes so wide a gap too narrow, by a few tenths of an eV or, in the widest, by over 2 eV, so levels may lie further from one edge or both than is given, and one just inside the true gap may be missed.", "The remaining notes are on the crystal's structure and ground state.", "The crystal lies 7 meV per atom above another structure of this formula, a measured one (COD 4336341) in space group P2_1/c."], "on_the_method": {"known_error": "This sort of defect wasn't checked systematically, but donors' levels deeper than 0.1 eV were 0.3 eV from measured ones on average, and anion vacancies' 0.5 eV."}}, "run_times": {"this_property": ["Our DFT code, r²SCAN single point (18 atoms, 48 k-points): 43 s on 4 vCPUs (Intel Xeon).", "Our DFT code, HSE06 single point with band energies (18 atoms, 48 k-points, bands at 5 k-points): 3.5 min on 16 vCPUs (AMD EPYC).", "Our DFT code, r²SCAN single point with band energies (18 atoms, 72 k-points, bands at 4 k-points): 12 s on 16 vCPUs (AMD EPYC).", "Our DFT code, r²SCAN DFPT Γ-point phonons, permittivity and Born charges with their ground state (18 atoms, 60 k-points, further k-points of its own for the field's response): 1.8 min on 16 vCPUs (AMD EPYC).", "pydefect, finite-size charge corrections, 57 runs: 2 to 4 s each on 4 vCPUs, summing to 2.4 min.", "Its runs, timed or not, include those on the perfect crystal, and the semilocal search for the defect's structures."]}}